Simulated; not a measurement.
{"formula": "VRh", "space_group": "Cmmm", "property": "phonon spectrum", "method": {"name": "harmonic phonons by finite displacements in r²SCAN", "program": "The DFT code for the forces and phonopy 4.13 for the interpolation, with our own scripts for the force constants and sums", "known_error": "In our tests on crystals that r²SCAN makes magnetic metals, the highest optical frequency at Γ, without any longitudinal shift, was typically 4% from the measured one and at worst 19% (12 crystals), but it gave a stable ferromagnet (hcp Co) a large imaginary mode in two programs."}, "notes": ["The force constants are from frozen waves at 8 distinct wavevectors, on a superlattice that is at least 10 Å across.", "The electrons are smeared by 0.15 eV, which weakens any anomaly that comes from the Fermi surface.", "The sums over the modes are given whether or not the crystal survives to each temperature, and leave out anharmonicity, thermal expansion, the electrons' part and the spins' part.", "The k-points can move a metal's low modes far: in our tests a denser mesh raised one by half in one metal, and made a large imaginary one real in another.", "The spectrum is that of this magnetic state, and weak moments that the real metal lacks could hide an instability.", "An instability that the Fermi surface causes between the calculated wavevectors could be missed, as could a weak one to a uniform strain.", "The Debye temperature is that of a Debye spectrum with the same mean frequency, and can lie far from the usual one, which rests on the sound waves.", "The dispersion's lines are in the reciprocal axes of the conventional cell, and run from Γ up to the wave that doubles the primitive cell. A point with * is interpolated, which is least sure for the lowest branches, and can make a real mode imaginary.", "Wavevectors q are in the reciprocal axes of the conventional cell."], "caution": "The crystal's structure or ground state is in some doubt; see the notes after the results.", "structure": {"cell": {"a": 5.744, "b": 6.7, "c": 2.793}, "sites": [["V", "4g", 0.2054, 0, 0], ["Rh", "4j", 0, 0.2836, 0.5]], "relaxed_in": "r²SCAN", "starting_structure": "a calculated one from the Materials Project"}, "values": {"has_imaginary_modes": false, "highest_frequency_cm-1": 335, "optical_frequencies_at_gamma_cm-1": [139, 159, 165, 174, 198, 204, 236, 268, 281], "frequencies_at_zone_boundary_cm-1": {"q = (1/2, 1/2, 0)": [97, 102, 111, 124, 167, 177, 177, 192, 224, 248, 276, 293], "q = (0, 0, 1/2)": [119, 160, 168, 188, 191, 211, 218, 221, 238, 240, 267, 324], "q = (1, 0, 1/2)": [121, 131, 146, 147, 172, 182, 191, 212, 261, 264, 273, 273], "q = (1, 0, 0)": [123, 126, 137, 140, 140, 188, 191, 199, 217, 244, 298, 335], "q = (1/2, 1/2, 1/2)": [136, 143, 170, 171, 186, 195, 197, 234, 255, 257, 265, 281]}, "dispersion_cm-1": {"(ζ, 0, 0)": {"ζ = 0": [0, 0, 0, 139, 159, 165, 174, 198, 204, 236, 268, 281], "ζ = 1/4*": [18, 48, 86, 139, 162, 163, 174, 197, 219, 235, 270, 278], "ζ = 1/2*": [66, 85, 139, 152, 152, 173, 178, 194, 228, 231, 280, 293], "ζ = 3/4*": [109, 115, 137, 140, 152, 185, 191, 197, 222, 233, 293, 323], "ζ = 1": [123, 126, 137, 140, 140, 188, 191, 199, 217, 244, 298, 335]}, "(0, ζ, 0)": {"ζ = 0": [0, 0, 0, 139, 159, 165, 174, 198, 204, 236, 268, 281], "ζ = 1/4*": [41, 53, 75, 139, 163, 163, 167, 197, 208, 250, 264, 289], "ζ = 1/2*": [79, 98, 138, 139, 152, 157, 174, 195, 217, 254, 275, 308], "ζ = 3/4*": [109, 129, 132, 137, 148, 183, 183, 192, 220, 245, 293, 327], "ζ = 1": [123, 126, 137, 140, 140, 188, 191, 199, 217, 244, 298, 335]}, "(0, 0, ζ)": {"ζ = 0": [0, 0, 0, 139, 159, 165, 174, 198, 204, 236, 268, 281], "ζ = 1/8*": [37, 61, 91, 161, 168, 170, 176, 200, 206, 232, 265, 277], "ζ = 1/4*": [73, 112, 165, 181, 182, 185, 200, 200, 221, 235, 254, 273], "ζ = 3/8*": [104, 149, 169, 184, 198, 203, 211, 226, 231, 236, 265, 297], "ζ = 1/2": [119, 160, 168, 188, 191, 211, 218, 221, 238, 240, 267, 324]}}, "density_of_states": {"bin_width_cm-1": 20, "percent_of_modes": [0, 0, 1, 1, 2, 4, 9, 11, 13, 13, 11, 10, 10, 9, 4, 1, 0]}, "mean_frequency_cm-1": 194, "mean_frequency_by_element_cm-1": {"V": 218, "Rh": 170}, "debye_temperature_of_the_mean_frequency_K": 372, "widest_gap_cm-1": 0, "zero_point_energy_meV_per_atom": 36.1, "vibrational_free_energy_meV_per_atom": {"50 K": 36, "100 K": 34, "200 K": 19, "298 K": -6, "600 K": -125, "1000 K": -342}, "vibrational_entropy_J_per_K_mol_atoms": {"50 K": 1.5, "100 K": 7.6, "200 K": 19.9, "298 K": 28.8, "600 K": 45.5, "1000 K": 58.1}, "isochoric_heat_capacity_J_per_K_mol_atoms": {"50 K": 4.3, "100 K": 13.7, "200 K": 21.1, "298 K": 23.1, "600 K": 24.5, "1000 K": 24.8}, "isochoric_specific_heat_at_298_K_J_per_g_K": 0.3, "mean_on_site_force_constant_N_per_m": {"V": 152, "Rh": 188}, "rms_displacement_along_one_axis_at_298_K_Å": {"V": 0.068, "Rh": 0.061}, "rms_displacement_along_one_axis_at_0_K_Å": {"V": 0.041, "Rh": 0.033}, "rms_displacement_by_axis_at_298_K_Å": {"V": {"a": 0.068, "b": 0.065, "c": 0.071}, "Rh": {"a": 0.063, "b": 0.06, "c": 0.059}}}, "ground_state": {"method": "r²SCAN", "program": "dft", "energy_above_hull_meV_per_atom": 0, "magnetic_order": "antiferromagnetic", "kind_of_order_is_decided_in_this_method": false}, "notes_on_the_results": {"notes": ["The zone's boundary is listed only where a wave doubles the cell. The softest mode there has 63% of its kinetic energy on Rh and 37% on V.", "The spectrum has no gap wider than 6 cm⁻¹.", "The forces are those of its calculated antiferromagnetic order at 0 K.", "The remaining notes are on the crystal's structure and ground state.", "The magnetic order is undecided, since the lowest states are too close to rank with confidence. DFT often gives a metal weak moments that the real one lacks, so this one's may not be real."]}, "run_times": {"this_property": ["r²SCAN single point (4 atoms, 2,800 k-points, spin-polarised): 1.9 min on 4 vCPUs (AMD EPYC).", "r²SCAN single point, 28 runs (spin-polarised): from 91 s (4 atoms, 2,800 k-points) to 17 min (16 atoms, 700 k-points) on 16 vCPUs, summing to 2.6 h.", "phonopy, phonon spectrum and thermal properties from given force constants (4 atoms): 1 s on 4 vCPUs (AMD EPYC).", "phonopy, phonon density of states from given force constants (4 atoms): 1 s on 4 vCPUs (AMD EPYC).", "phonopy, phonon dispersion from given force constants (4 atoms): 1 s on 4 vCPUs (AMD EPYC).", "Together these used 42 vCPU-hours."]}}